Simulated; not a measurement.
{"formula": "ZrPt5Sb", "space_group": "P4/mmm", "property": "Mössbauer parameters", "of": {"nucleus": "121Sb"}, "method": {"name": "r²SCAN", "program": "dft", "known_error": "In our tests its isomer shifts missed 16 measured ones by 0.5 mm/s on average, and its quadrupole couplings missed 83 measured ones of various elements, three of them Sb's, by 10% in the median."}, "notes": ["The parameters are for atoms at rest. Velocities are for the γ ray of 37.13 keV. The coupling is eQVzz, for the ground level's tabulated quadrupole moment Q of −543 mb (Stone, IAEA, INDC(NDS)-0833, 2021).", "The isomer shift is against InSb, from the density at the nucleus by a straight line that is fitted to the measured shifts of 16 sites. In our tests that line put InSb itself at +0.47 mm/s, and not at zero. How well it ranks similar crystals hasn't been tested.", "Spin–orbit coupling is left out, which can move the gradients at and beside Pt and Sb. In our tests it moved some heavy elements' by next to nothing, and Bi's in Bi₂Se₃ by over half."], "caution": "Some of these results are doubtful; see the notes after them.", "values": {"sites": {"Sb": {"isomer_shift_mm_per_s": 1.85, "quadrupole_coupling_mm_per_s": 0.39, "Vzz_1e21_V_per_m2": -0.89, "asymmetry": 0, "Vzz_axis": "along c"}}}, "structure": {"cell": {"a": 4.02, "c": 7.676}, "sites": [["Zr", "1a", 0, 0, 0], ["Pt", "1c", 0.5, 0.5, 0], ["Pt", "4i", 0, 0.5, 0.2603], ["Sb", "1d", 0.5, 0.5, 0.5]], "relaxed_in": "r²SCAN", "starting_structure": "a guess, made by putting other elements into another crystal's structure, and relaxing or resizing it with learned potentials"}, "ground_state": {"method": "r²SCAN", "program": "dft", "energy_above_hull_meV_per_atom": 12, "magnetic_order": "none"}, "notes_on_the_results": {"notes": ["At Sb, a coarser mesh of k-points changes the quadrupole coupling by 0.07 mm/s.", "By Löwdin's projections, Sb's valence shell holds 1.63 s and 3.37 p electrons, of which the p orbital along the axis of Vzz holds 1.11 electrons, and the two across it 1.13 each on average. These counts move charge from anions to cations, so they compare only between sites with like neighbours, and to about 0.03 electron. In our tests an imbalance of under 0.2 electron followed the gradient poorly. In a few test crystals an s electron was worth about −19 mm/s of shift, and a p electron +1."]}, "run_times": {"this_property": ["r²SCAN single point with electric field gradients (7 atoms, 3,150 k-points): 19 s on 16 vCPUs (AMD EPYC).", "r²SCAN single point with electric field gradients (7 atoms, 1,452 k-points): 24 s on 4 vCPUs (AMD EPYC).", "r²SCAN single point (7 atoms, 720 k-points): 19 s on 4 vCPUs (AMD EPYC).", "Together these used 7.9 vCPU-minutes."]}}